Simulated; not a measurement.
{"formula": "NiPt2F8", "space_group": "C2/m", "property": "orbital make-up of the electronic states", "method": {"name": "r²SCAN+U (U = 2.4 eV on Ni), with Löwdin's projections of the states", "program": "our DFT code", "known_error": "In our tests on eleven compounds of Cr to Ni, VASP's U, which acts on other orbitals than our DFT code's, gave the d states 1 to 9 points more of the valence edge, in one made the lowest empty state another band's, and moved the d states' centre up by up to 0.4 eV and the anion's p down by up to 0.6 in the five where those were compared, while another choice of orbitals often changes a share by 10 to 60% of itself."}, "notes": ["Our DFT code projects the states on free atoms' orbitals, made orthogonal by Löwdin's method, and our own script averages over energy, so counts and shares are approximate.", "A shell's centre is the mean energy of the middle 80% of its filled states, over all its element's atoms, and its marks are the means around their 10% and 90% points. Its count includes its share of the bonds, so a formally empty shell has one too.", "What a shell has below the lowest energy that is counted, as in the 2s bands of N, O and F, is left out, so its count can be short.", "Energies are from the valence-band top, and states are counted down to −12 eV. A shell may have gaps between its marks, so its centre is a mean and needn't be a level. Weight in a distant band can pull a mark far out, and the centre too.", "The U lowers the filled states of the shell that it acts on and raises the empty ones, so these figures depend on its size.", "The shares of the highest filled and the lowest empty state are means over any states that are degenerate with them. Those within 0.3 eV can differ, since a flatter band nearby can outweigh that state.", "The rest of the states lies in shells that aren't named, such as most elements' outer s, or in no orbital, as between the atoms. Most metals' empty p shells aren't projected on, so their neighbours' counts and shares take in part of that weight.", "These states are calculated without spin–orbit coupling, which would split Pt 5d.", "The remaining notes are on the crystal's structure and ground state.", "The magnetic orders were compared without spin–orbit coupling, which is strong on Pt, and can change which is lowest.", "r²SCAN+U can choose the wrong magnetic order, or give one to a crystal that really has none."], "caution": "The crystal's structure or ground state is in some doubt; see the notes after the results.", "structure": {"cell": {"a": 8.979, "b": 6.615, "c": 4.713, "beta": 95.99}, "sites": [["Ni", "2a", 0, 0, 0], ["Pt", "4i", 0.374, 0, 0.7487], ["F", "4i", 0.1567, 0, 0.7387], ["F", "4i", 0.4033, 0, 0.2537], ["F", "8j", 0.1234, 0.2036, 0.242]], "relaxed_in": "r²SCAN+U (U = 2.4 eV on Ni)", "starting_structure": "a calculated one from the Alexandria database"}, "values": {"filled_shells": {"Ni 3d": {"electrons_per_atom": 8.1, "centre_eV": -2.46, "lower_mark_eV": -5.4, "upper_mark_eV": -1.0}, "Pt 5d": {"electrons_per_atom": 7.8, "centre_eV": -2.36, "lower_mark_eV": -6.4, "upper_mark_eV": -0.3}, "F 2p": {"electrons_per_atom": 5.6, "centre_eV": -4.09, "lower_mark_eV": -6.5, "upper_mark_eV": -1.3}}, "shares_within_0.3_eV_of_the_valence_band_top_percent": {"Pt 5d": 55, "F 2p": 39, "Ni 3d": 5, "the rest": 2}, "shares_within_0.3_eV_of_the_conduction_band_bottom_percent": {"Pt 5d": 70, "F 2p": 22, "the rest": 8}, "shares_of_the_highest_filled_state_percent": {"Pt 5d": 55, "F 2p": 43, "Ni 3d": 1, "the rest": 1}, "shares_of_the_lowest_empty_state_percent": {"Pt 5d": 74, "F 2p": 17, "the rest": 8}}, "ground_state": {"method": "r²SCAN+U", "program": "our DFT code", "energy_above_hull_meV_per_atom": 111, "magnetic_order": "antiferromagnetic"}, "notes_on_the_results": {"notes": ["The remaining notes are on the crystal's structure and ground state.", "Started from a learned potential's guess instead, DFT relaxes the crystal into another form, with space group C2/m and 13.61 Å³ per atom, which is 103 meV per atom lower, and which the energy above the hull doesn't count.", "In its magnetic order, a distortion strains the crystal by up to 0.3%, which is averaged out in the structure that is given.", "The crystal has moments on Pt, which has no U, and in our tests on such compounds the gap in r²SCAN+U was typically a third of HSE06's."]}, "run_times": {"this_property": ["Our DFT code, r²SCAN+U single point with density of states (22 atoms, 80 k-points, 704-point k-mesh for the density of states, spin-polarised): 8.0 min on 16 vCPUs (AMD EPYC)."]}}